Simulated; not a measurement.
{"formula": "Y3MnInS7", "space_group": "P6_3", "property": "magnetocrystalline anisotropy and orbital moments", "method": {"name": "r²SCAN with spin–orbit coupling, in the projected form, by second variation, without the spins' canting", "program": "dft", "known_error": "On insulators with first-row d³ or high-spin d⁵ ions in our tests, it missed the measured anisotropy by up to 0.35 meV per magnetic atom. On eight of those in the DFT code, second variation missed by up to 0.13 meV, which was half of that crystal's measured value, and gave the wrong sign for one with a tiny anisotropy. r²SCAN has no unique form for spins that can tilt. On 60 random magnets with small cells, in the DFT code but with older PAW data and coarser k-meshes, the spin–orbit part in its multicollinear form, which we trust less, differed from the projected form's by a median of 21%, and had the other sign for 6."}, "notes": ["These values belong to the calculated collinear order, which may well not be the real one, and another order would have others.", "The anisotropy is for 0 K, and includes the dipolar energy. We haven't tested the orbital moments against measurements.", "The remaining notes are on the crystal's structure and ground state.", "r²SCAN can choose the wrong magnetic order, or give one to a crystal that really has none."], "caution": "Some of these results are doubtful; see the notes after them.", "values": {"anisotropy_constant_MJ_per_m3": -0.058, "anisotropy_energy_meV_per_magnetic_atom": -0.095, "easy_plane_at_right_angles_to": "c", "direction_is_clear_of_the_known_error": false, "orbital_moments_μB": {"spins along c": {"Mn": 0.006}, "spins along a": {"Mn": 0.006}}}, "structure": {"cell": {"a": 9.745, "c": 6.328}, "sites": [["Y", "6c", 0.1522, 0.3783, 0], ["Mn", "2a", 0, 0, 0.3263], ["In", "2b", "1/3", "2/3", 0.4346], ["S", "2b", "1/3", "2/3", 0.8136], ["S", "6c", 0.0796, 0.5683, 0.25], ["S", "6c", 0.1078, 0.2408, 0.5964]], "relaxed_in": "r²SCAN", "starting_structure": "a guess, made by putting other elements into a known structure and scaling its cell"}, "ground_state": {"method": "r²SCAN", "program": "dft", "energy_above_hull_meV_per_atom": 49, "magnetic_order": "antiferromagnetic"}, "notes_on_the_results": {"notes": ["In the calculated order, spins are opposed in all of the Mn–Mn pairs at 3.16 Å. The real crystal's pattern can be another.", "Spin–orbit coupling is added to the collinear state by second variation. In r²SCAN the spin moments within atomic spheres are Mn ±4.21 μB. Without spin–orbit coupling, and on a rough k-mesh, the gap is about 2.0 eV.", "The spins come out lying in the plane at right angles to c. Along c they cost 0.095 meV per magnetic atom more, so K = −0.058 MJ/m³, to within about 0.001 from the k-points and their smearing. In our tests on insulators semilocal functionals have missed by as much as this K, so which direction is easiest is in some doubt.", "In meV per magnetic atom, the energy along a less that along c is made of −0.007 from spin–orbit coupling in second variation and −0.088 from the dipolar fields between the atoms (without a sample's shape). Half the change in each element's spin–orbit energy is Y +0.006, Mn −0.013, In +0.000, S +0.001. That splits what two elements cause together equally between them, and would add up to the first part if second order were exact.", "Orbital moments are means over a site's atoms, projected on orthogonalised (Löwdin) atomic orbitals, in second variation, and positive where parallel to the atom's spin.", "The dipolar part is summed over the spin density of the run without spin–orbit coupling. It leaves out each atom's field on itself, taking an atom to be all the points that lie nearest to it. With touching spheres as the atoms, it would be −0.089 meV per magnetic atom, in place of −0.088.", "In its projected form, r²SCAN sees the spin density only along the direction that is being tested, so a tilt of the spins away from that direction has no exchange field. Symmetry lets the spins cant when they lie along some of these directions. The projected form leaves out the energy of that canting, which can exceed the whole anisotropy, and reverse its sign. Second variation in the multicollinear form, which includes canting but can also give an ion a false anisotropy, above all one of spin ½, would make the whole energy along a less that along c −0.095 meV per magnetic atom, in place of −0.095.", "The finest k-mesh has 288 points, with a smearing of 0.05 eV. The directions are compared by their free energies at that smearing. The PAW data and the cutoff, of 528 eV, are the defaults of the DFT code.", "The remaining notes are on the crystal's structure and ground state.", "Without a U, the gap in r²SCAN of a compound with moments on an open d shell can be several times too narrow."]}, "run_times": {"this_property": ["r²SCAN single point (24 atoms, 36 k-points, spin-polarised): 21 s on 8 vCPUs (Intel Xeon).", "NumPy and SciPy, dipolar sum over the spin density: 13 s on 8 vCPUs (Intel Xeon).", "r²SCAN single point with force-theorem magnetic anisotropy, continued from the converged state, 2 runs (24 atoms, 36 k-points, 288-point k-mesh for the non-self-consistent bands, spin-polarised): 2.9 to 3.6 min each on 8 vCPUs (Intel Xeon).", "Together these used 56 vCPU-minutes."]}}